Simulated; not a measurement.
{"formula": "Li2Ti3O7", "space_group": "P2_1/m", "property": "large polarons", "method": {"name": "r²SCAN, by Fröhlich's model and Feynman's solution of it, from the band masses, the Born charges and the vibrations at Γ", "program": "dft", "known_error": "In our tests on six simple semiconductors and halides, the electrons' coupling lay within 20% of the value that follows from measurements in five (listed by Devreese, arXiv:cond-mat/0004497) and was half of it in CuCl (whose measured phonon we took from memory), and holes, edges of d or f bands and compounds of Pb, Bi or Po weren't tested."}, "notes": ["Masses are in electron masses, at the polar phonons' energy from each band edge, and α is the Fröhlich coupling. The model leaves out short-range forces, which can trap a carrier whatever its α.", "Here k is in the reciprocal vectors of the cell that is given.", "The remaining notes are on the crystal's structure and ground state.", "In a wide-gap oxide of Ti, V, Nb, Ta, Mo or W, the gap in r²SCAN is typically 0 to 15% below the measured edge of absorption, by our tests."], "caution": "The crystal's structure or ground state is in some doubt; see the notes after the results.", "values": {"electron_frohlich_coupling": 4.51, "electron_polaron_binding_meV": 419, "electron_polaron_mass_m_e": null, "hole_frohlich_coupling": null, "hole_polaron_binding_meV": null, "hole_polaron_mass_m_e": null, "mean_longitudinal_polar_phonon_meV": 89}, "structure": {"cell": {"a": 7.535, "b": 3.727, "c": 9.363, "beta": 97.35}, "sites": [["Li", "2e", 0.0741, 0.25, 0.0939], ["Li", "2e", 0.9004, 0.25, 0.6751], ["Ti", "2e", 0.2345, 0.25, 0.8416], ["Ti", "2e", 0.3348, 0.25, 0.5322], ["Ti", "2e", 0.4473, 0.25, 0.2211], ["O", "2e", 0.0093, 0.25, 0.8756], ["O", "2e", 0.1465, 0.25, 0.6291], ["O", "2e", 0.2432, 0.25, 0.3366], ["O", "2e", 0.3207, 0.25, 0.051], ["O", "2e", 0.4929, 0.25, 0.7425], ["O", "2e", 0.5944, 0.25, 0.4513], ["O", "2e", 0.6957, 0.25, 0.1641]], "relaxed_in": "r²SCAN", "starting_structure": "a calculated one from the Materials Project"}, "ground_state": {"method": "r²SCAN", "program": "dft", "energy_above_hull_meV_per_atom": 20, "magnetic_order": "none"}, "notes_on_the_results": {"notes": ["ε∞ is 4.56 and ε₀ is 21.9, and 1/ε∞ − 1/ε₀, as a mean over directions, is 0.171. The longitudinal polar modes that screen most lie between 57 and 117 meV.", "Electrons, at Γ: the conductivity mass is 2.8, and α uses ⟨√m⟩² = 4.3. Summed over the polar modes, α is 4.51, and with a mean phonon of 87 meV the length √(ħ/2mω) is 3.2 Å. The polaron is bound by 419 meV, and its mass is 19. With the band's anisotropy, the coupling adds to the polaron's mass, to first order, as α = 7.21 would in a round band. By direction and band, the masses run from about 0.89 to 49 or more, so one mass stands for them only roughly. The polaron's mass counts as no value, since at so strong a coupling it rises steeply with any error in α, and the carrier may trap itself. Many carriers would lie further from the edge than the band was followed, so the conductivity mass and the polaron's mass are rough.", "Holes, at a point near k = (0.48, 0.41, −0.46): the conductivity mass is 9.2, and α uses ⟨√m⟩² = 8.2. Summed over the polar modes, α is 6.12, and with a mean phonon of 89 meV the length √(ħ/2mω) is 2.3 Å. The polaron is bound by 610 meV, and its mass is 79. By direction and band, the masses run from about 3.9 to 13 or more, so one mass stands for them only roughly. The polaron's binding and mass are unsure, since so strongly coupled a carrier may well trap itself and hop, which a large polaron's model doesn't describe. Many carriers would lie further from the edge than the band was followed, so the conductivity mass and the polaron's mass are rough. None of these numbers for the holes counts as a value, since in r²SCAN another valley at a point near k = (0, 0.05, 0), or a flat stretch of the band, lies within 0.05 eV of their edge, and the model leaves that out.", "Each band within 0.12 eV of an edge is calculated out to 0.4 Å⁻¹ from it, and interpolated smoothly between the calculated directions. The conductivity mass is from the carriers' mean squared speed in those bands, by Boltzmann's weights. Their kT is set to two fifths of the phonons' energy, so that a parabolic band's current would be carried at that energy.", "For the coupling and the range of masses, a band is taken as a parabola in each direction, which understates α and the polaron's mass where it flattens further out. Where it doesn't reach the phonons' energy, the parabola is fitted where it comes nearest to that, and is rough. In the coupling, a split-off band counts by its Boltzmann factor at 300 K, or is left out if it's over 0.04 eV away and flat in some direction. A polaron's mass is the conductivity mass times the factor that Feynman's whole solution gives for the ellipsoid that best fits its band.", "The remaining notes are on the crystal's structure and ground state.", "Learned potentials relaxed some other structures of this formula and put them higher, and DFT didn't calculate them, so one may still be lower."]}, "run_times": {"this_property": ["r²SCAN DFPT Γ-point phonons, permittivity and Born charges with their ground state (24 atoms, 36 k-points, further k-points of its own for the field's response): 79 s on 16 vCPUs (Intel Xeon).", "r²SCAN single point with band energies, 4 runs (24 atoms, 36 k-points): from 7 s (bands at 33 k-points) to 28 s (bands at 393 k-points) on 16 vCPUs (AMD EPYC), summing to 56 s.", "r²SCAN single point with band energies, 4 runs (24 atoms, 36 k-points): from 12 s (bands at 1 k-point) to 15 s (bands at 20 k-points) on 4 vCPUs (AMD EPYC), summing to 55 s.", "Together these used 40 vCPU-minutes."]}}